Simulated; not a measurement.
{"series": "About 7.5 foreign atoms per nm² between W(110) and Cu(111)", "what_changes": "their element", "about": "These values are gathered from the members' own records, and the series may have further members that aren't given here. A pair of members is compared in the methods that have both. The methods disagree on it if two put it in opposite orders, each by more than any stated margin, and it's otherwise too close to tell if one is within that margin. Signs are counted likewise. A percentage is null where the mean size is within the margin. Agreement between methods doesn't show that they're right.", "quantities": [{"quantity": "the specific resistance at 300 K, in fΩ m²", "methods_and_checks": ["Landauer transmission at zero bias between perfect leads, by plane-wave DFT, with every method on one structure. The value is 1/G − (1/G₁ + 1/G₂)/2, where G₁ and G₂ are the ballistic conductances of the two leads alone. A join with foreign atoms is in the lowest form that was found with the conductors' faces free to rearrange, and not as a process would leave it. Leads of one conductor are aligned or twinned, so their clean join has no ordinary grain boundary and little or no resistance, whereas two conductors' has its own. Its values can differ twofold between nearly tied forms, or between repeats. This method missed its lab check. On sharp joins of 27 pairs of elemental metals, the main method differed from the resistances measured in cold, mostly sputtered multilayers by a factor of 1.8 on average, with 16 too high, and several off by over threefold. A magnet counted by a quarter of the sum of its two spins' resistances. Without the 4 pairs that mix most in those samples the mean factor was 1.6. Where two pairs' measurements differ by over 75%, it ordered them rightly 83% of the time. Through a layer of h-BN it was many orders of magnitude under the one measurement, whose transferred sheet may not have been in clean contact. We found no usable measurement for a conducting liner, a residue or a compound's join."], "members": [{"member": "C", "note": "It has 7.0 per nm². 14:18 cells of W:Cu, with their closest rows 6° apart and strains of up to 1.3%. From the bottom up, the repeat's layers of atoms around the C are 14 W / 14 W / 3 C / 13 W + 4 C (over 1.0 Å) / 17 Cu / 18 Cu, with 2.2, 1.4, 1.0, 2.2 and 2.1 Å between their mean heights. Those foreign atoms have 1 bond to each other. The plane there that the fewest bonds between the leads' atoms cross has 87% as many as in the lower crystal, counting a bond as fading from 2.82 to 3.15 Å. Other forms, in r²SCAN: 1.6 (0.01 J/m² higher) and 1.53 (0.05 J/m² higher).", "r²SCAN": 1.55, "PBEsol": 1.44, "LAK": 1.67, "PBEsol+SOC": 1.6}, {"member": "Cl", "note": "It has 7.0 per nm². 14:18 cells of W:Cu, with their closest rows 6° apart and strains of up to 1.3%. From the bottom up, the repeat's layers of atoms around the Cl are 14 W / 14 W / 10 Cu + 3 Cl / 10 Cu + 4 Cl / 18 Cu, with 2.2, 2.1, 2.1 and 2.2 Å between their mean heights. The plane there that the fewest bonds between the leads' atoms cross has 93% as many as in the lower crystal, counting a bond as fading from 2.82 to 3.15 Å. Other forms, in r²SCAN: 3.17 (0.01 J/m² higher) and 3.26 (0.01 J/m² higher).", "r²SCAN": 2.91, "PBEsol": 2.64, "LAK": 3.39, "PBEsol+SOC": 2.97}, {"member": "F", "note": "It has 7.0 per nm². 14:18 cells of W:Cu, with their closest rows 6° apart and strains of up to 1.3%. From the bottom up, the repeat's layers of atoms around the F are 14 W / 13 W / 10 Cu + 6 F (over 1.1 Å) / 1 F / 18 Cu / 18 Cu, with 2.2, 2.0, 1.1, 1.2 and 2.1 Å between their mean heights. The plane there that the fewest bonds between the leads' atoms cross has 84% as many as in the lower crystal, counting a bond as fading from 2.82 to 3.15 Å. Other forms, in r²SCAN: 2.27 (0.02 J/m² higher) and 2.82 (0.03 J/m² higher).", "r²SCAN": 2.19, "PBEsol": 2.02, "LAK": 2.39, "PBEsol+SOC": 2.24}, {"member": "N", "note": "It has 7.0 per nm². 14:18 cells of W:Cu, with their closest rows 6° apart and strains of up to 1.3%. From the bottom up, the repeat's layers of atoms around the N are 14 W / 14 W / 7 N / 18 Cu / 18 Cu, with 2.2, 1.2, 1.4 and 2.1 Å between their mean heights. The plane there that the fewest bonds between the leads' atoms cross has 87% as many as in the lower crystal, counting a bond as fading from 2.82 to 3.15 Å. Other forms, in r²SCAN: 1.74 (0.02 J/m² higher) and 1.79 (0.03 J/m² higher).", "r²SCAN": 1.7, "PBEsol": 1.59, "LAK": 1.83, "PBEsol+SOC": 1.8}, {"member": "O", "note": "It has 7.0 per nm². 14:18 cells of W:Cu, with their closest rows 6° apart and strains of up to 1.3%. From the bottom up, the repeat's layers of atoms around the O are 14 W / 14 W / 7 O / 15 Cu (over 0.6 Å) / 18 Cu, with 2.2, 1.2, 1.4 and 2.1 Å between their mean heights. The plane there that the fewest bonds between the leads' atoms cross has 77% as many as in the lower crystal, counting a bond as fading from 2.82 to 3.15 Å. Other forms, in r²SCAN: 1.86 (0.00 J/m² higher) and 1.79 (0.01 J/m² higher).", "r²SCAN": 1.81, "PBEsol": 1.67, "LAK": 1.99, "PBEsol+SOC": 1.9}], "agreement": {"margin": 0.02, "all methods": {"on_each_member's_sign": {"agree": 5, "disagree": 0}, "on_each_pair's_order": {"agree": 10, "disagree": 0}}, "PBEsol against r²SCAN": {"on_each_member's_sign": {"agree": 5, "disagree": 0}, "on_each_pair's_order": {"agree": 10, "disagree": 0}, "mean_difference": -0.16, "mean_absolute_difference_as_percent_of_the_mean_size": 7.9, "mean_absolute_difference_in_changes_between_members_as_percent_of_their_mean_size": 11.8}, "LAK against r²SCAN": {"on_each_member's_sign": {"agree": 5, "disagree": 0}, "on_each_pair's_order": {"agree": 10, "disagree": 0}, "mean_difference": 0.222, "mean_absolute_difference_as_percent_of_the_mean_size": 10.9, "mean_absolute_difference_in_changes_between_members_as_percent_of_their_mean_size": 24.6}, "PBEsol+SOC against r²SCAN": {"on_each_member's_sign": {"agree": 5, "disagree": 0}, "on_each_pair's_order": {"agree": 10, "disagree": 0}, "mean_difference": 0.07, "mean_absolute_difference_as_percent_of_the_mean_size": 3.4, "mean_absolute_difference_in_changes_between_members_as_percent_of_their_mean_size": 4.4}}}, {"quantity": "the least work of separation that was found, with the foreign atoms free to take either face, in J/m²", "methods_and_checks": ["Plane-wave DFT, at 0 K, with the other methods as single points. A join with foreign atoms is in the lowest form that was found with the conductors' faces free to rearrange, and not as a process would leave it. Leads of one conductor are aligned or twinned, so their clean join has no ordinary grain boundary and little or no resistance, whereas two conductors' has its own. Its values can differ twofold between nearly tied forms, or between repeats. The work of separation is the least that was found for a cut at the join, with the foreign atoms free to take any place on either face, so a fast crack may need more. The leads' atoms only relax after each such move, though that can rebuild a face. None comes from or goes to the bulk on parting, so the faces keep any vacancies of the join. Works of adhesion missed our lab check, on 12 similar pairs, nearly all with Cu. Clean cells at 0 K differed from the measurements, most of which were made hot, by 99% of their size on average (10 too high)."], "members": [{"member": "C", "note": "It has 7.0 per nm². 14:18 cells of W:Cu, with their closest rows 6° apart and strains of up to 1.3%. From the bottom up, the repeat's layers of atoms around the C are 14 W / 14 W / 3 C / 13 W + 4 C (over 1.0 Å) / 17 Cu / 18 Cu, with 2.2, 1.4, 1.0, 2.2 and 2.1 Å between their mean heights. Those foreign atoms have 1 bond to each other. The plane there that the fewest bonds between the leads' atoms cross has 87% as many as in the lower crystal, counting a bond as fading from 2.82 to 3.15 Å.", "r²SCAN": 2.69, "PBEsol": 3.06, "RPBE": 1.96}, {"member": "Cl", "note": "It has 7.0 per nm². 14:18 cells of W:Cu, with their closest rows 6° apart and strains of up to 1.3%. From the bottom up, the repeat's layers of atoms around the Cl are 14 W / 14 W / 10 Cu + 3 Cl / 10 Cu + 4 Cl / 18 Cu, with 2.2, 2.1, 2.1 and 2.2 Å between their mean heights. The plane there that the fewest bonds between the leads' atoms cross has 93% as many as in the lower crystal, counting a bond as fading from 2.82 to 3.15 Å. On parting, 7 Cu of the leads moved by over 1 Å (up to 3.3), and the work includes whatever that rebuilding gains.", "r²SCAN": 0.98, "PBEsol": 1.18, "RPBE": 0.33}, {"member": "F", "note": "It has 7.0 per nm². 14:18 cells of W:Cu, with their closest rows 6° apart and strains of up to 1.3%. From the bottom up, the repeat's layers of atoms around the F are 14 W / 13 W / 10 Cu + 6 F (over 1.1 Å) / 1 F / 18 Cu / 18 Cu, with 2.2, 2.0, 1.1, 1.2 and 2.1 Å between their mean heights. The plane there that the fewest bonds between the leads' atoms cross has 84% as many as in the lower crystal, counting a bond as fading from 2.82 to 3.15 Å. On parting, 1 Cu of the leads moved by over 1 Å (up to 1.0), and the work includes whatever that rebuilding gains.", "r²SCAN": 1.89, "PBEsol": 1.92, "RPBE": 1.11}, {"member": "N", "note": "It has 7.0 per nm². 14:18 cells of W:Cu, with their closest rows 6° apart and strains of up to 1.3%. From the bottom up, the repeat's layers of atoms around the N are 14 W / 14 W / 7 N / 18 Cu / 18 Cu, with 2.2, 1.2, 1.4 and 2.1 Å between their mean heights. The plane there that the fewest bonds between the leads' atoms cross has 87% as many as in the lower crystal, counting a bond as fading from 2.82 to 3.15 Å.", "r²SCAN": 1.96, "PBEsol": 2.15, "RPBE": 1.16}, {"member": "O", "note": "It has 7.0 per nm². 14:18 cells of W:Cu, with their closest rows 6° apart and strains of up to 1.3%. From the bottom up, the repeat's layers of atoms around the O are 14 W / 14 W / 7 O / 15 Cu (over 0.6 Å) / 18 Cu, with 2.2, 1.2, 1.4 and 2.1 Å between their mean heights. The plane there that the fewest bonds between the leads' atoms cross has 77% as many as in the lower crystal, counting a bond as fading from 2.82 to 3.15 Å.", "r²SCAN": 1.96, "PBEsol": 2.03, "RPBE": 1.21}], "agreement": {"margin": 0.05, "all methods": {"on_each_member's_sign": {"agree": 5, "disagree": 0}, "on_each_pair's_order": {"agree": 8, "disagree": 0, "too_close_to_tell": 2}}, "PBEsol against r²SCAN": {"on_each_member's_sign": {"agree": 5, "disagree": 0}, "on_each_pair's_order": {"agree": 9, "disagree": 0, "too_close_to_tell": 1}, "mean_difference": 0.172, "mean_absolute_difference_as_percent_of_the_mean_size": 9.1, "mean_absolute_difference_in_changes_between_members_as_percent_of_their_mean_size": 23.2}, "RPBE against r²SCAN": {"on_each_member's_sign": {"agree": 5, "disagree": 0}, "on_each_pair's_order": {"agree": 8, "disagree": 0, "too_close_to_tell": 2}, "mean_difference": -0.742, "mean_absolute_difference_as_percent_of_the_mean_size": 39.1, "mean_absolute_difference_in_changes_between_members_as_percent_of_their_mean_size": 10.0}}}]}